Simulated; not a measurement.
{"step": "CH2CH* → CH2C* + H*", "face": "θ-CuAl₂(101)", "about": "Part of a network of reactions for the thermal atomic layer deposition of CuAl2 on itself. The slab was cut from the crystal at rev-vdW-DF2's lattice (a = 6.044, c = 4.870 Å), and is 6.3 Å thick, with its lowest 42% of atoms held and Al and Cu outermost. In rev-vdW-DF2 its surface energy is 20% above that of the lowest face that was tried, (001), at chemical potentials midway between those of the film's equilibria with its two neighbouring solids. In rev-vdW-DF2's tests of this slab with Cl, CO and an adatom, a finer k-mesh than the energies' moved an energy of adsorption by up to 0.03 eV (2.5%), a wider cell (where the site was the same) by 0.01 eV (1.1%), and more held layers by 0.11 eV (10.4%), where the percentages are of those energies' mean size. By rev-vdW-DF2's static energies this ending would take up more Al even at the film's Al-poor limit, so a lone fragment here binds to a face that would probably be partly covered. The film is taken to be this form of the crystal, though it may grow in another, or be amorphous.", "method": "Plane-wave PAW DFT in our DFT code. rev-vdW-DF2 made the structures and vibrations, from starts that learned potentials proposed, and r²SCAN+rVV10, optB88-vdW and RPBE are single points on those structures. optB88-vdW is close kin to rev-vdW-DF2, so their agreement shows little, and RPBE has no dispersion, so it binds large fragments too weakly. A star marks what is adsorbed. Each fragment is alone in its cell on a clean face, where a film that grows is crowded and rough. Energies are electronic, with no zero-point energy unless they say so. The slab is Al48Cu24, with its lowest 30 atoms held, in a cell of 1.41 nm² by 22.5 Å, with a dipole correction. Its k-mesh is 2×2 shifted for structures and 3×3 shifted for energies, which are extrapolated from a Gaussian smearing of 0.2 eV. Each energy had a search for lower electronic states. rev-vdW-DF2's also tested for a magnet, and the other methods have spin only where it found one. Wavenumbers are with the slab held still, so by the reduced mass the stretch of a bond to one of its atoms is too low, by up to about half where that atom is much the lighter. Reactants and products are each at their lowest found, and apart, from runs that aren't among those timed here. Atoms count as bonded within 1.22 times the sum of their covalent radii plus 0.1 Å, and hollows of different stacking aren't told apart.", "search": "The learned potential PET-MAD began 18 scans and 40 guesses with the bonds half made, and refined the lowest, which it also tried at 24 other places. Another learned potential climbed from 32 copies of the lowest tops. DFT tried 4 of the lowest paths, and a lower one may exist. Moves between sites and conformers are taken to be faster than the step. One calculator jumped between all these structures, which is the likely cause of any warning on its trajectory's energy.", "known_errors": ["Against 15 barriers of small molecules on Ru, Rh, Ir and NiAl, derived from measurements (three are those of functionals that match molecular beams, one of them RPBE), the mean absolute error was 0.41 eV (46% of the mean size) in rev-vdW-DF2, 0.50 (55%) in r²SCAN+rVV10, 0.35 (39%) in optB88-vdW and 0.16 (18%) in RPBE. On average rev-vdW-DF2 put the 7 from the gas 0.56 eV (77%) too low, the 5 splittings on the surface 0.29 eV (31%) too low and the 3 recombinations 0.28 eV (22%) too high. In rev-vdW-DF2, 29 differences between them of over 0.2 eV (0.87 on average) were 58% off, and 86% had the right sign. So rev-vdW-DF2 missed our pass mark (0.2 eV and 25%, with differences under 50% off and 85% right in sign). RPBE met it. Trends between faces are barely tested. No measured case had a halogen, a precursor or a large ligand, or was on Mo or a silicide.", "A random 162 steps were searched again on PET-MAD alone, about three times as hard and from another seed. In rev-vdW-DF2 its top was over 0.1 eV lower (about 14% of a typical barrier) in 24, and that much higher in 11. Only 10 of the lower ones were converged saddles that lead to the products, and those were at most 0.5 eV lower.", "As a test of the program alone, VASP made r²SCAN+rVV10 single points on the same structures for 1099 steps of smaller fragments without spin. Its barriers differed from our DFT code's by a mean 0.004 eV (0.6% of their mean size), and by at most 0.03."], "outcome": "The top is a saddle that was converged on DFT's forces, with a negative curvature along its mode. DFT relaxations from its two sides gave the structures before and after it. Those could stop at 0.05 eV/Å, so either may be a shelf and no true minimum.", "top_above_the_reactants_eV": {"rev-vdW-DF2": 1.57, "r²SCAN+rVV10": 1.73, "optB88-vdW": 1.62, "RPBE": 1.62, "range": "0.16 eV, 10% of their mean size (0.16 eV without RPBE)"}, "reaction_energy_eV": {"rev-vdW-DF2": 0.53, "r²SCAN+rVV10": 0.58, "optB88-vdW": 0.5, "RPBE": 0.57, "range": "0.08 eV, 15% of their mean size (0.08 eV without RPBE)", "signs": "agree"}, "rates": {"about": "By transition-state theory, at kT/h over the highest in free energy of the top and the two sides, with no tunnelling, diffusion or count of equivalent paths. Where two fragments meet, a constant is per site, and is to be multiplied by both coverages. The adsorbate's atoms vibrate harmonically on a rigid slab, with imaginary modes and those under 50 cm⁻¹ raised to that, which understates the entropy of what is loosely bound.", "°C": [200, 300, 400], "forward": {"rev-vdW-DF2_zero_point_change_to_the_top_eV": -0.2, "rev-vdW-DF2_prefactor_over_the_top_at_300_°C_per_s": "6.2e+12", "log10_rate_constant_per_s": {"rev-vdW-DF2": [-1.9, 0.7, 2.6], "r²SCAN+rVV10": [-3.6, -0.7, 1.4], "optB88-vdW": [-2.4, 0.3, 2.2], "RPBE": [-2.5, 0.2, 2.2], "range": [1.7, 1.4, 1.2], "range_without_RPBE": [1.7, 1.4, 1.2]}}, "backward": {"rev-vdW-DF2_zero_point_change_to_the_top_eV": -0.07, "rev-vdW-DF2_prefactor_over_the_top_at_300_°C_per_s": "1.1e+13", "log10_rate_constant_per_s": {"rev-vdW-DF2": [2.5, 4.4, 5.8], "r²SCAN+rVV10": [1.5, 3.5, 5.0], "optB88-vdW": [1.7, 3.8, 5.2], "RPBE": [2.5, 4.4, 5.7], "range": [1.0, 0.9, 0.8], "range_without_RPBE": [1.0, 0.9, 0.8]}}}, "in_rev-vdW-DF2": {"apart": {"CH2CH*": "C to 1 Al and 1 Cu; C to 1 Cu", "CH2C*": "C to 2 Al and 1 Cu; C to 1 Cu", "H*": "H to 1 Al and 1 Cu"}, "along_the_path": {"before": {"eV_against_the_top_on_the_structures_mesh": -1.57, "parting_C1–H2_Å": 1.1, "bonded": "C to 1 Al and 1 Cu; C to 1 Cu"}, "top": {"eV_against_the_top_on_the_structures_mesh": 0.0, "parting_C1–H2_Å": 1.64, "bonded": "C to 2 Al and 1 Cu; H to 1 Al; C to 1 Cu"}, "after": {"eV_against_the_top_on_the_structures_mesh": -0.99, "parting_C1–H2_Å": 3.79, "bonded": "C to 2 Al and 1 Cu; H to 1 Al and 1 Cu; C to 1 Cu"}}, "at_the_top": {"bonds_to_the_slab_Å": {"C1–Al(s)": [1.99, 2.15], "C1–Cu(s)": [2.12], "H2–Al(s)": [1.82], "C3–Cu(s)": [2.26]}, "own_bonds_Å": {"C1–C3": 1.39, "C3–H4": 1.1, "C3–H5": 1.1}, "bader_charge_e": -1.45, "bader_charges_e": {"C1": -1.19, "H2": -0.2, "C3": -0.12, "H4": 0.04, "H5": 0.03}, "work_function_eV": {"clean": 4.6, "with_it": 4.45}, "d_band_centre_of_the_bonded_atoms_when_clean_eV": -3.3, "largest_move_of_a_slab_atom_Å": 0.79, "wavenumbers_cm-1": "1189i 156 186 275 419 442 616 659 868 1013 1185 1289 1453 2974 3045", "structure_Å": "C1 0.00 0.00 0.86; H2 1.25 1.04 0.69; C3 -0.13 -0.94 1.88; H4 -1.04 -1.01 2.49; H5 0.73 -1.49 2.28; Al(s) 1.52 -0.15 -0.66; Cu(s) -0.43 -1.79 -0.19; Al(s) -1.44 1.01 -0.06"}}, "doubts": ["Some of these results are doubtful; see the notes after them."], "notes_on_the_results": {"doubts": ["CH2C* moves an atom of the slab by 0.76 Å, so it doesn't simply lie on the face as that was cut.", "The top moves an atom of the slab by 0.79 Å, so it doesn't simply lie on the face as that was cut."]}, "run_times": ["a search for a fragment's poses with the learned potential PET-MAD (77 atoms): 293 s on 16 vCPUs (Intel Xeon).", "a search for a step's saddles with the learned potential PET-MAD (77 atoms): 328 s on 16 vCPUs (AMD EPYC).", "rev-vdW-DF2 search for a saddle and its ends in our DFT code, with the learned potential PET-MAD choosing the steps, 2 runs (77 atoms): 358 to 656 s each on 16 vCPUs (AMD EPYC).", "rev-vdW-DF2 relaxation of a slab in our DFT code (72 atoms): 53 s on 16 vCPUs (Intel Xeon).", "rev-vdW-DF2 single point on a slab in our DFT code, with a search for lower electronic states, 3 runs (72 to 77 atoms): 18 to 286 s each on 16 vCPUs (AMD EPYC, Intel Xeon).", "r²SCAN+rVV10 single point on a slab in our DFT code, with a search for lower electronic states, 2 runs (72 to 77 atoms): 152 to 230 s each on 16 vCPUs (Intel Xeon).", "optB88-vdW single point on a slab in our DFT code, with a search for lower electronic states, 2 runs (72 to 77 atoms): 28 to 57 s each on 16 vCPUs (AMD EPYC, Intel Xeon).", "RPBE single point on a slab in our DFT code, with a search for lower electronic states, 2 runs (72 to 77 atoms): 21 to 57 s each on 16 vCPUs (AMD EPYC).", "searches for saddles and their ends with a learned potential, and not DFT (77 atoms): 30 s on one shared H100.", "rev-vdW-DF2 force constants of an adsorbate by finite differences in our DFT code (77 atoms): 376 s on 16 vCPUs (AMD EPYC)."]}